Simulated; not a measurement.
{"property": "how strain changes a point defect's energies", "host": "B20 CoSi", "formula": "CoSi", "defect": "Sb on a site of Co", "symbol": "Sb_Co", "method": "Plane-wave PAW DFT, in a supercell of 128 sites with 4×4×4 k-points, Methfessel–Paxton smearing of 0.2 eV and the defect's own symmetry, at 0 K and without vibrations, dispersion or spin–orbit coupling. It started on that site and was rattled and relaxed, and no other site was searched. PBEsol relaxed the atoms to 0.005 eV/Å without strain, and to 0.01 at each strain of the series. r²SCAN and RPBE each moved the atoms again, without strain. Each method has its own lattice and elastic constants, and its cutoff's middle is 390 eV in PBEsol, 570 eV in r²SCAN and 390 eV in RPBE. Each relaxed cell was searched for lower electronic states of that symmetry. A strained one starts from the unstrained structure and magnetic order, so another form may come lower under strain. Dipoles come from the stress less the perfect supercell's, averaged over the defect's own symmetry.", "known_error": "On about 4×4×4 k-points the main method (PBEsol, or RPBE in Fe, Co and Ni) missed 63 measured volumes of solutes and vacancies in elemental metals by just over 25% of their mean size on average, with every clear sign right, which narrowly fails a mark that was set beforehand. It was worst in iron and for both vacancies that were checked, whose contractions came out about twice the measured ones. No compound was checked. The series' departures from straight lines depend on the k-mesh, and are unsure.", "definitions": "Strain and stress are positive in tension. The conventional cell's a lies along x and its b in the plane of x and y, and tensors are listed as xx, yy, zz, yz, xz and xy. The elastic dipole is minus the formation energy's slope in the strain, with the atoms' chemical potentials fixed. The relaxation volume is that energy's slope in the pressure, where 1 Å³ is 6.24 meV/GPa. It's the crystal's change of volume at a fixed number of sites. An atom's listed neighbours are only its nearest, and may leave out bonds that are over about a tenth longer. Under biaxial strain the crystal is a film on the named plane with a free face, and under uniaxial stress a bar along the named direction with free sides, both by linear elasticity.", "notes": [], "host_crystal": {"space_group": "P2_13", "a_b_c_Å": {"PBEsol": [4.385, 4.385, 4.385], "r²SCAN": [4.382, 4.382, 4.382], "RPBE": [4.458, 4.458, 4.458]}, "volume_per_atom_Å3": {"PBEsol": 10.54, "r²SCAN": 10.52, "RPBE": 11.08}, "bulk_modulus_GPa": {"PBEsol": 241, "r²SCAN": 246, "RPBE": 208}, "elastic_constants_in_PBEsol_GPa": {"C11": 406, "C12": 159, "C44": 131}}, "structure_in_PBEsol": {"point_group_within_0.04_Å": "3", "in_words": "One Sb has 7 Si at 2.56 to 2.66 Å and 6 Co at 2.59 to 2.65 Å, and lies on a site of Co, which in the perfect crystal has 7 neighbours at a mean 2.35 Å. The host's other largest moves are Si by 0.31 Å, Si by 0.31 Å and Si by 0.31 Å.", "nearest_atoms_Å": ["Sb 0.00 0.00 0.00", "Si -1.48 -1.48 -1.48", "Co 2.09 0.88 -1.24", "Co 0.88 -1.24 2.09", "Co -1.24 2.09 0.88", "Si 0.06 0.91 -2.43", "Si 0.91 -2.43 0.06", "Si -2.43 0.06 0.91", "Co 0.84 -1.31 -2.15", "Co -2.15 0.84 -1.31", "Co -1.31 -2.15 0.84", "Si 2.48 0.01 0.97", "Si 0.01 0.97 2.48", "Si 0.97 2.48 0.01"]}, "Bader_charges_and_volumes_in_PBEsol": "Sb +0.18 e and 15.4 Å³; the perfect host's Co -0.54 e and 11.1 Å³; the perfect host's Si +0.54 e and 10.0 Å³", "elastic_dipole_eV": {"PBEsol": [24.1, 24.1, 24.1, 1.5, 1.5, 1.5], "r²SCAN": [25.0, 25.0, 25.0, 1.6, 1.6, 1.6], "RPBE": [22.3, 22.3, 22.3, 1.4, 1.4, 1.4]}, "relaxation_volume_Å3": {"PBEsol": 16.0, "r²SCAN": 16.2, "RPBE": 17.2}, "slopes_of_the_formation_energy": {"meV_per_%_of_biaxial_strain": {"(0 0 1)": {"PBEsol": -293, "r²SCAN": -308, "RPBE": -269}}, "meV_per_%_of_strain_under_uniaxial_stress": {"[1 0 0]": {"PBEsol": -105, "r²SCAN": -111, "RPBE": -96}}}, "agreement_of_the_methods": "Each of the defect's volumes and slopes has 3 methods. Of the 3 that aren't close to zero, they agree on every sign, and their range is a median 13% of the largest size.", "series_in_PBEsol": {"hydrostatic_pressure": {"volume_change_%": [-1.5, 0.0, 1.5], "pressure_GPa": [3.76, 0.0, -3.48], "defect": {"change_in_formation_energy_meV": [367, 0, -356], "mean_distance_from_Sb_to_its_7_nearest_Si_Å": [2.603, 2.619, 2.635]}}, "biaxial_strain_on_(0 0 1)": {"strain_%": [-2.0, -1.0, 0.0, 1.0, 2.0], "stress_GPa": [-9.63, -4.6, 0.0, 4.21, 8.05], "volume_change_per_unit_strain": 1.22, "defect": {"change_in_formation_energy_meV": [591, 294, 0, -291, -578], "mean_distance_from_Sb_to_its_7_nearest_Si_Å": [2.594, 2.606, 2.619, 2.632, 2.646]}}, "uniaxial_stress_along_[1 0 0]": {"strain_%": [-1.0, 0.0, 1.0], "stress_GPa": [-3.31, 0.0, 3.02], "volume_change_per_unit_strain": 0.44, "defect": {"change_in_formation_energy_meV": [105, 0, -106], "mean_distance_from_Sb_to_its_7_nearest_Si_Å": [2.614, 2.619, 2.623]}}}, "run_times": ["PBEsol relaxation, in the DFT code (128 atoms): 37 s on 32 vCPUs (Intel Xeon).", "PBEsol relaxation and search for lower states of the perfect supercell, in the DFT code (128 atoms): 75 s on 32 vCPUs (AMD EPYC).", "PBEsol relaxation and search for lower states, in the DFT code (128 atoms): 426 s on 32 vCPUs (Intel Xeon).", "PBEsol relaxations and searches for lower states under strain of the perfect supercell, in the DFT code, 3 runs (128 atoms): 165 to 366 s each on 32 vCPUs (AMD EPYC).", "PBEsol relaxations and searches for lower states under strain, in the DFT code, 3 runs (128 atoms): 337 to 5,058 s each on 32 vCPUs (AMD EPYC, Intel Xeon).", "r²SCAN relaxation and search for lower states of the perfect supercell, in the DFT code (128 atoms): 139 s on 32 vCPUs (AMD EPYC).", "r²SCAN relaxation and search for lower states, in the DFT code (128 atoms): 1,298 s on 32 vCPUs (Intel Xeon).", "RPBE relaxation and search for lower states of the perfect supercell, in the DFT code (128 atoms): 73 s on 32 vCPUs (AMD EPYC).", "RPBE relaxation and search for lower states, in the DFT code (128 atoms): 397 s on 32 vCPUs (Intel Xeon)."]}